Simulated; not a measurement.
{"formula": "FeCo6Ga5", "space_group": "Cmmm", "property": "electric field gradients and quadrupole couplings", "method": {"name": "r²SCAN", "program": "dft", "known_error": "In our tests on 74 crystals, none a known magnet or with a U, 83 quadrupole couplings lay typically 10% from the measured ones, but small ones can be far off, and in four salts with nearly degenerate d orbitals Fe's Mössbauer splittings were mostly 1.6 to 3 times too large."}, "notes": ["The gradients are for atoms at rest. Vzz is the tensor's principal value of largest size. A coupling is the size of eQVzz/h, for the isotope's tabulated quadrupole moment Q (Stone, IAEA, INDC(NDS)-0833, 2021). A site's number counts its element's sites in the structure's order.", "The gradients are those of the magnetic state, whose order, uneven filling of the orbitals or slight distortion can give a site a gradient or an asymmetry that the structure's symmetry forbids. Where it makes a site's atoms differ, the largest is given. An NQR line leaves out the hyperfine field of that order, which would split it.", "The remaining notes are on the crystal's structure and ground state.", "r²SCAN puts the magnetic metals Cr, Fe and Co too low in energy beside many of their compounds, so one that has been made can seem unstable, most of all where that element is among its competing phases.", "r²SCAN can give a metal moments that are too large, or that the real one lacks, and can choose the wrong order."], "caution": "Some of these results are doubtful; see the notes after them.", "structure": {"cell": {"a": 4.075, "b": 12.253, "c": 5.594}, "sites": [["Fe", "2a", 0, 0, 0], ["Co", "4l", 0, 0.5, 0.2505], ["Co", "8n", 0, 0.1659, 0.2497], ["Ga", "2d", 0, 0, 0.5], ["Ga", "4i", 0, 0.3359, 0], ["Ga", "4j", 0, 0.3322, 0.5]], "relaxed_in": "r²SCAN", "starting_structure": "a calculated one from the Alexandria database"}, "values": {"sites": {"Fe": {"Vzz_1e21_V_per_m2": -0.73, "asymmetry": 0.78}, "Co1": {"Vzz_1e21_V_per_m2": null}, "Co2": {"Vzz_1e21_V_per_m2": 0.37, "asymmetry": 0.89, "isotope": "59Co", "quadrupole_coupling_size_MHz": 3.77, "highest_NQR_line_MHz": 0.739}, "Ga1": {"Vzz_1e21_V_per_m2": -2.21, "asymmetry": 0.02, "Vzz_axis": "along c", "isotope": "69Ga", "quadrupole_coupling_size_MHz": 9.13, "highest_NQR_line_MHz": 4.57}, "Ga2": {"Vzz_1e21_V_per_m2": 1.81, "asymmetry": 0.57, "Vzz_axis": "along c", "isotope": "69Ga", "quadrupole_coupling_size_MHz": 7.48, "highest_NQR_line_MHz": 3.94}, "Ga3": {"Vzz_1e21_V_per_m2": 0.82, "asymmetry": 0.4, "Vzz_axis": "along c", "isotope": "69Ga", "quadrupole_coupling_size_MHz": 3.39, "highest_NQR_line_MHz": 1.74}}}, "ground_state": {"method": "r²SCAN", "program": "dft", "energy_above_hull_meV_per_atom": 20, "magnetic_order": "antiferromagnetic"}, "notes_on_the_results": {"notes": ["In 10²¹ V/m², Vzz comes out as −0.23 (asymmetry 0.08) at Co1. That isn't given as a value, since it changes much with the k-points.", "By Löwdin's projections, Ga1's p orbital along the axis of Vzz holds 0.98 electrons, and the two across it 0.83 each on average; Ga2's p orbital along the axis of Vzz holds 0.78 electrons, and the two across it 0.89 each on average; Ga3's p orbital along the axis of Vzz holds 0.81 electrons, and the two across it 0.84 each on average. These counts move charge from anions to cations, so they compare only between sites with like neighbours, and to about 0.03 electron. In our tests an imbalance of under 0.2 electron followed the gradient poorly.", "At Fe and Co2, a coarser mesh of k-points may change the gradient by up to a quarter, or by 0.04 × 10²¹ V/m² where it is small.", "Where the asymmetry is near 1, Vzz's sign and axis say little."]}, "run_times": {"this_property": ["r²SCAN single point with electric field gradients, 2 runs (24 atoms, spin-polarised): 60 s (288 k-points) and 1.9 min (800 k-points) on 16 vCPUs (AMD EPYC).", "r²SCAN single point (24 atoms, 288 k-points, spin-polarised): 73 s on 16 vCPUs (AMD EPYC).", "Together these used 66 vCPU-minutes."]}}